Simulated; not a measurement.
{"formula": "CsCeP2S6", "space_group": "P2_1/c", "property": "relaxed structure and formation energy", "method": {"name": "r²SCAN+rVV10", "program": "dft", "known_error": "On compounds with a large volume per atom in our tests, it missed measured formation enthalpies by 0.06 eV per atom and volumes by 1.7% on average. Its competing phases and elements may have used any of our builds. Put on one zero, their energies agreed within 0.13 meV per atom in nine of ten, but about one magnetic run in fifty ended in another state."}, "notes": ["One compound that might be among its lowest competing phases, Cs₃Ce₅P₆S₂₄ (structure by analogy, space group Cc, with 76 atoms in its primitive cell), went uncalculated, so the energy above the hull may be too low.", "A learned potential took the relaxation's first steps, and DFT finished it. No distortion of lower symmetry was looked for, except any that an order of spins or orbitals brings, so the crystal may be unstable against one.", "The hull is built from a list of measured and predicted phases of these elements, in the same method. Most of those were relaxed by a learned potential and then loosely by DFT, which in a few left the potential's cell as it was.", "A label such as P1 counts that element's sites, in the structure's order.", "The formation energy is relative to bcc Cs, fcc Ce, black P (measured enthalpies usually start from red P or else from white P, which lies higher) and orthorhombic S₈.", "Our list of phases has no other structure of this formula, so none was compared.", "r²SCAN leaves the 4f electron of trivalent Ce at the Fermi level, which can make an insulator a metal. A partly filled 4f shell has several states in r²SCAN, and a calculation can end in one that is up to 0.1 eV per atom above the lowest.", "r²SCAN+rVV10 can choose the wrong magnetic order, or give one to a crystal that really has none.", "The moment on Ce is the spin alone, without the orbital moment, which opposes the spin and is usually larger."], "caution": "Some of these results are doubtful; see the notes after them.", "structure": {"cell": {"a": 12.64, "b": 7.486, "c": 11.47, "beta": 107.29}, "sites": [["Cs", "4e", 0.1097, 0.065, 0.363], ["Ce", "4e", 0.362, 0.602, 0.6037], ["P", "4e", 0.2307, 0.6268, 0.2863], ["P", "4e", 0.3382, 0.0966, 0.7618], ["S", "4e", 0.1402, 0.5318, 0.389], ["S", "4e", 0.1534, 0.7231, 0.1182], ["S", "4e", 0.2414, 0.2212, 0.1505], ["S", "4e", 0.3416, 0.6891, 0.8773], ["S", "4e", 0.414, 0.1858, 0.9335], ["S", "4e", 0.4495, 0.5253, 0.1899]], "relaxed_in": "r²SCAN+rVV10", "before_relaxation": {"source": "a measured one from the Crystallography Open Database", "space_group": "P2_1/c", "cell": {"a": 12.686, "b": 7.495, "c": 11.485, "beta": 107.18}, "sites": [["Cs", "4e", 0.1092, 0.0646, 0.3634], ["Ce", "4e", 0.3628, 0.6005, 0.604], ["P", "4e", 0.2318, 0.6259, 0.2862], ["P", "4e", 0.3387, 0.0958, 0.7614], ["S", "4e", 0.142, 0.5312, 0.3888], ["S", "4e", 0.1554, 0.7231, 0.1197], ["S", "4e", 0.2418, 0.2221, 0.1514], ["S", "4e", 0.3422, 0.6903, 0.8776], ["S", "4e", 0.4143, 0.1851, 0.9324], ["S", "4e", 0.4496, 0.525, 0.1891]]}}, "values": {"formation_energy_eV_per_atom": -1.179, "energy_above_hull_meV_per_atom": 0, "cohesive_energy_eV_per_atom": 4.25, "band_gap_eV": 0.99, "gap_is_direct": true, "least_direct_gap_eV": 0.99, "density_g_per_cm3": 3.38, "volume_Å3_per_atom": 25.91, "magnetic_order": "ferrimagnetic", "kind_of_order_is_decided_in_this_method": false, "net_moment_μB_per_formula_unit": 0.5, "dimensions_of_bonding": 3, "is_polar": false, "nearest_neighbours_Å": {"P–S": 2.0, "Ce–S": 2.97, "Cs–S": 3.46}, "neighbours": {"Cs": "10 S at 3.46 to 4.13 Å [1 more S at 4.84 Å]", "Ce": "9 S at 2.97 to 3.29 Å", "P1 and P2": "3 S at 2.00 to 2.04 Å and 1 P at 2.22 Å", "S1 and S2": "1 P at 2.00 to 2.02 Å, 1 Ce at 2.99 to 3.18 Å and 3 Cs at 3.52 to 4.01 Å", "S3": "1 P at 2.01 Å, 1 Ce at 2.99 Å and 2 Cs at 3.53 and 3.60 Å", "S4": "1 P at 2.02 Å, 2 Ce at 2.98 and 3.29 Å and 1 Cs at 3.46 Å", "S5": "1 P at 2.03 Å, 2 Ce at 3.05 and 3.11 Å and 1 Cs at 4.13 Å", "S6": "1 P at 2.04 Å and 2 Ce at 2.97 and 3.06 Å"}, "shortest_distances_of_other_pairs_Å": {"Ce–P": 3.53, "Cs–P": 3.83}, "lowest_mixture_of_other_formulas": [{"formula": "Cs2CeP2S7", "space_group": "C2", "share_of_atoms": 0.4, "formation_energy_eV_per_atom": -1.243, "structure_is_by_analogy": true}, {"formula": "CsCeP2S7", "space_group": "P2_1/c", "share_of_atoms": 0.367, "formation_energy_eV_per_atom": -1.098, "structure_is_by_analogy": true}, {"formula": "CePS4", "space_group": "I4_1/acd", "share_of_atoms": 0.2, "formation_energy_eV_per_atom": -1.267, "structure_is_from": "the Materials Project"}, {"formula": "P", "share_of_atoms": 0.033}], "energy_above_that_mixture_meV_per_atom": -26}, "measured": ["Measured at 298 K: a = 12.686 Å, b = 7.495 Å, c = 11.485 Å and β = 107.18° (Schoop et al., Inorganic Chemistry, 2017; COD 4345007). The relaxed volume is 0.7% smaller. In the measured cell, the relaxed fractional coordinates put every atom within 0.03 Å of its measured place.", "Measured: volume 26.08 Å³/atom (298 K, diffraction)."], "notes_on_the_results": {"notes": ["Through its 9 S, Ce shares edges with 1 Ce and 3 P, and corners with 4 Ce and 3 P. Through its 3 S, P1 shares edges with 2 Ce. Through its 3 S, P2 shares an edge with 1 Ce, and corners with 3 Ce. That count leaves out Cs.", "The relaxed crystal is itself among the listed phases, and the Materials Project or the COD lists a sample in its space group.", "The magnetic order is undecided, since the lowest states are too close to rank with confidence.", "The band gap is direct, at the zone-boundary point k = (0.5, 0, 0). Both edges of the gap belong to the majority spin. The conduction bands are as low at the zone-boundary point k = (0.5, 0.5, 0), to within 0.01 eV. Here k is in the reciprocal axes of the conventional cell.", "Beside the open 4f shell of trivalent Ce, the gap in r²SCAN+rVV10 usually opens at the 4f levels, and one of this size was typically a third of HSE06's in our tests."]}, "run_times": {"relaxation_and_ground_state": ["The learned potential PET-MAD, first guess at the structure, which DFT may not use (40 atoms): 15 s on 4 vCPUs (AMD EPYC).", "r²SCAN+rVV10 single point, 13 runs (spin-polarised): from 67 s (40 atoms, 12 k-points, light settings) to 46 min (40 atoms, 50 k-points) on 16 vCPUs (AMD EPYC), summing to 1.9 h.", "r²SCAN+rVV10 single point (40 atoms, 64 k-points, spin-polarised): 17 min on 32 vCPUs (AMD EPYC).", "r²SCAN+rVV10 relaxation, with its SCF unconverged (40 atoms, 24 k-points, spin-polarised): 6.6 min on 16 vCPUs (AMD EPYC).", "r²SCAN+rVV10 relaxation (40 atoms, 24 k-points, spin-polarised, 7 steps): 24 min on 32 vCPUs (AMD EPYC).", "r²SCAN+rVV10 single point, with its SCF unconverged (40 atoms, 64 k-points, spin-polarised): 11 min on 16 vCPUs (AMD EPYC).", "r²SCAN+rVV10 single point, 9 runs: from 14 s (40 atoms, 12 k-points, light settings) to 3.7 min (80 atoms, 25 k-points, spin-polarised) on 16 vCPUs (AMD EPYC), summing to 12 min.", "r²SCAN+rVV10 relaxation (80 atoms, 12 k-points, spin-polarised, 2 steps): 2.6 min on 16 vCPUs (AMD EPYC).", "r²SCAN+rVV10 single point with band energies, 2 runs (40 atoms, 50 k-points, spin-polarised): 4.2 min (bands at 25 k-points) and 5.7 min (bands at 96 k-points) on 16 vCPUs (AMD EPYC).", "Together these used 63 vCPU-hours."]}}